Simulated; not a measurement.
{"material": "amorphous SiO₂/largely crystalline HfO₂ with an oxide layer of 50% Ga and 50% In, at 10.9×10¹⁴ cations/cm²", "family": "thinner and thicker dipole layers between amorphous silica and largely crystalline hafnia", "design": {"dopant": "In", "codopant": "Ga", "share": 50, "cations": 12}, "added_cations_1e14_per_cm2": {"Ga": 5.44, "In": 5.44}, "method": "Learned potentials made this structure. NEP89 quenched the two films, and PET-MAD relaxed them, and then, with every mass set to 25 u, melted the middle of the stack at 5000 K, held it at 3200 K for 4.5 ps, cooled it to 1400 K in 9 ps and then to 100 K, and relaxed it. r²SCAN at 500 eV (PAW, Γ point, dipole correction) then relaxed it for up to 12 steps, towards 0.12 eV/Å. Atoms tagged 0 stayed where the potentials put them, and those tagged 2 moved as one body. The undoped stacks' and crystalline oxides' values were calculated beforehand in the DFT code, with the same PAW files. A threshold shift is the vacuum step of a blank, which is the same stack with a layer of HfO₂, less this stack's. The blank's layer has as many cations as this one. What HSE06 adds to the blank is taken from a blank with eight. No cell was tested for whether bonds still join the silica to the hafnia.", "check_against_measurements": "At this dose the method failed its check. With La, Al and Y, mean shifts from the blank were 0.37 V off, where predicting no shift gives 0.29, though the three came out in the measured order. From the stack with no layer, which wasn't the check's zero, they were 0.20 V off. The measured values were interpolated or scaled from other doses, and the other elements and quantities are unchecked at this one. No measured shift was compared for Ga. No measured shift was compared for In.", "limits": "There is no silicon channel, gate metal or fixed charge, and the layer was put at the interface by hand. The potentials have no explicit long-range electrostatics. PET-MAD's energies favour large dipoles more than r²SCAN's do, so it probably exaggerates differences between layers. The slab's free faces can set its gap. The melt's height is fixed by an assumed volume for each oxide, which the added thickness mostly repeats.", "note": "This is one small glass. Its step scatters from glass to glass by 0.6 to 1.2 V, depending on the layer, so only the mean of many is a prediction. A state's shares are as the DFT code divides it among the atoms, and another division would give other shares.", "zero_of_the_shifts": "The blank only adds HfO₂ to HfO₂, which should shift nothing, yet its vacuum step lies 0.41 ± 0.05 V from that of the stack with no layer, for an unknown cause. So the zero of these shifts is unsure by about that much, and those from the blank were mostly more negative than the measured ones. This layer's mean shift is negative from the blank and positive from the stack with no layer, so the calculation doesn't show which way it moves a threshold.", "threshold_shift_of_all_cells_V": {"mean": -0.045, "standard_error": 0.074, "cells": 126, "mean_from_the_stack_with_no_layer": 0.359}, "r2SCAN": {"vacuum_step_hafnia_less_silica_eV": -1.888, "slab_gap_eV": 3.575, "highest_filled_state_shares": {"Si": 0.0, "O": 0.94, "Hf": 0.03, "In": 0.01, "Ga": 0.01}, "lowest_empty_state_shares": {"Si": 0.04, "O": 0.58, "Hf": 0.06, "In": 0.27, "Ga": 0.05}, "threshold_shift_V": -0.694, "largest_force_left_eV_per_angstrom": 0.101, "dopants": {"Ga": {"effective_coordination_number": 4.2, "oxygen_bond_angstrom": 1.869, "share_of_its_oxygens_on_Si": 0.48, "share_of_its_oxygens_on_Hf": 0.6}, "In": {"effective_coordination_number": 5.01, "oxygen_bond_angstrom": 2.147, "share_of_its_oxygens_on_Si": 0.46, "share_of_its_oxygens_on_Hf": 0.58}}, "Si_O_Si_bridges": 38, "oxygens_on_one_Si": 21, "O_O_bonds": 0}, "structure_from_the_learned_potentials": {"cell_angstrom": [10.5, 10.5, 30.0], "elements": "Si O O O O O Si O O O O O Si Si O Si O O O Si O O O Si O Si Si Si O O Si Si O Si Si Si O O O Si Si O Si O O Si O O O O O Si O Si O O O O Si O Si O Si O O O O O O O O O O O O O O O Hf Hf O O O O O Hf Hf Hf Hf O O O O O O O Hf O Hf Hf O Hf O Hf Hf O O O O O Hf O O O O O O Hf O O O Hf O O Hf Hf O Hf O O Hf O Hf Hf O Hf O O O O O O Hf Hf In In O O In O O O Ga O O Ga O In O O O In O O O Ga O Ga Ga In Ga O O O", "tags": "110111110011111110000100100001110110001000001000001010101010001011100111111222121221212111212211212222212221112112122112121111122212212211122211111111111111111111111111111111", "positions_angstrom": [[0.456, 0.346, 11.205], [3.408, 8.084, 18.193], [5.498, 1.942, 7.767], [3.652, 7.967, 9.717], [7.088, 5.257, 11.44], [4.56, 10.0, 11.107], [2.507, 6.871, 9.433], [9.141, 3.764, 19.365], [8.62, 5.064, 6.667], [3.021, 6.167, 7.973], [0.428, 3.513, 15.293], [9.409, 4.007, 11.087], [4.945, 8.559, 10.459], [5.976, 4.783, 12.5], [2.615, 7.828, 15.476], [5.936, 7.545, 13.153], [4.152, 1.679, 12.492], [2.45, 4.68, 5.764], [6.457, 4.384, 7.996], [3.416, 8.642, 6.228], [3.221, 0.674, 7.407], [8.341, 5.764, 9.22], [1.993, 8.897, 7.024], [6.089, 3.212, 6.944], [9.116, 10.093, 14.666], [8.752, 9.887, 7.289], [2.376, 6.126, 6.458], [6.188, 8.374, 7.779], [5.011, 3.895, 5.941], [3.804, 1.666, 9.879], [2.857, 8.775, 16.8], [3.608, 0.784, 11.217], [9.232, 0.253, 5.989], [8.597, 5.367, 10.804], [1.376, 7.217, 14.61], [0.744, 7.982, 7.55], [3.233, 3.182, 7.759], [9.786, 8.64, 7.461], [1.066, 7.605, 9.066], [7.53, 5.58, 7.783], [8.826, 3.444, 6.568], [0.48, 1.343, 7.607], [0.002, 1.269, 6.047], [3.533, 9.895, 5.198], [1.958, 6.364, 10.877], [3.462, 3.5, 6.16], [7.404, 2.807, 6.097], [4.726, 8.61, 7.161], [8.807, 0.345, 8.608], [3.287, 2.171, 5.253], [7.495, 7.902, 13.346], [3.953, 1.818, 8.308], [7.608, 0.426, 12.473], [2.821, 0.724, 5.8], [1.656, 3.437, 13.182], [9.991, 2.781, 5.64], [5.458, 7.598, 11.612], [9.069, 2.975, 8.11], [1.847, 4.231, 14.847], [6.768, 6.92, 7.361], [9.789, 1.638, 8.667], [0.836, 6.633, 6.62], [8.874, 0.624, 13.451], [7.237, 9.408, 7.115], [2.061, 0.506, 11.459], [0.008, 1.486, 10.114], [0.133, 9.309, 10.969], [3.229, 7.18, 5.547], [1.272, 0.677, 5.286], [9.395, 6.616, 11.608], [4.585, 4.357, 11.801], [6.121, 8.672, 9.36], [0.326, 2.05, 21.108], [3.09, 8.831, 20.977], [6.213, 9.111, 19.781], [10.084, 5.427, 24.753], [2.027, 5.433, 24.792], [7.595, 3.684, 22.984], [1.09, 3.896, 21.054], [0.879, 0.177, 24.373], [3.646, 2.539, 17.217], [10.122, 3.676, 22.796], [2.029, 8.926, 24.793], [6.509, 8.747, 16.777], [4.829, 5.439, 24.734], [8.238, 9.87, 19.448], [3.46, 8.931, 23.258], [10.298, 7.734, 17.534], [9.064, 6.912, 13.934], [7.954, 6.29, 15.631], [4.83, 1.938, 24.736], [2.656, 5.356, 21.129], [10.121, 7.178, 22.796], [4.87, 7.183, 22.776], [8.085, 1.171, 20.203], [10.418, 10.058, 19.915], [8.712, 5.434, 23.28], [5.956, 3.468, 19.443], [8.712, 1.934, 23.28], [0.88, 7.179, 24.375], [7.598, 7.186, 22.985], [6.12, 0.187, 24.368], [4.829, 8.936, 24.732], [0.302, 3.684, 17.363], [0.881, 3.678, 24.375], [2.341, 0.179, 22.975], [4.869, 3.682, 22.78], [10.36, 5.449, 21.015], [3.514, 3.853, 14.682], [8.429, 7.407, 18.405], [6.122, 3.685, 24.368], [10.1, 5.576, 17.71], [5.814, 5.805, 17.471], [7.269, 5.436, 24.797], [3.001, 2.015, 21.155], [2.344, 3.682, 22.978], [10.085, 8.935, 24.752], [6.45, 7.595, 21.071], [4.822, 6.764, 20.117], [2.031, 1.928, 24.792], [5.94, 3.373, 16.243], [6.122, 7.186, 24.365], [4.943, 1.11, 18.962], [0.932, 7.287, 19.121], [3.572, 2.645, 19.271], [4.215, 4.392, 16.675], [8.26, 8.689, 21.13], [3.461, 1.931, 23.261], [7.272, 1.938, 24.802], [7.594, 0.188, 22.986], [7.644, 2.564, 18.88], [7.269, 8.938, 24.798], [3.46, 5.434, 23.26], [1.326, 0.469, 21.03], [2.341, 7.181, 22.973], [8.712, 8.937, 23.279], [7.269, 5.915, 20.361], [8.703, 2.099, 14.228], [0.016, 7.281, 15.549], [4.868, 0.184, 22.779], [10.089, 1.928, 24.749], [10.12, 0.175, 22.793], [2.729, 7.031, 20.019], [9.172, 5.719, 19.535], [5.376, 1.378, 16.893], [10.068, 3.356, 12.943], [5.976, 0.609, 15.088], [4.982, 8.524, 13.976], [8.962, 0.915, 16.275], [1.536, 3.456, 19.105], [1.333, 9.25, 17.112], [2.12, 4.67, 16.506], [0.695, 0.104, 18.253], [6.496, 3.548, 13.447], [2.309, 0.53, 19.185], [7.071, 7.081, 17.022], [1.727, 5.729, 14.177], [6.124, 1.53, 13.272], [0.602, 7.798, 13.28], [7.382, 0.894, 17.689], [8.674, 3.151, 16.922], [7.707, 4.117, 15.307], [3.831, 4.657, 18.698], [9.418, 9.644, 17.679], [10.241, 0.959, 12.568], [5.564, 5.278, 19.259], [5.725, 5.979, 13.593], [3.439, 3.445, 12.827], [0.532, 7.533, 11.356], [4.248, 9.756, 19.366], [5.493, 9.357, 15.454], [9.019, 4.957, 13.818], [3.944, 9.923, 16.46], [0.172, 1.582, 17.359]]}, "structure_after_r2SCAN": {"cell_angstrom": [10.5, 10.5, 30.0], "elements": "Si O O O O O Si O O O O O Si Si O Si O O O Si O O O Si O Si Si Si O O Si Si O Si Si Si O O O Si Si O Si O O Si O O O O O Si O Si O O O O Si O Si O Si O O O O O O O O O O O O O O O Hf Hf O O O O O Hf Hf Hf Hf O O O O O O O Hf O Hf Hf O Hf O Hf Hf O O O O O Hf O O O O O O Hf O O O Hf O O Hf Hf O Hf O O Hf O Hf Hf O Hf O O O O O O Hf Hf In In O O In O O O Ga O O Ga O In O O O In O O O Ga O Ga Ga In Ga O O O", "tags": "110111110011111110000100100001110110001000001000001010101010001011100111111222121221212111212211212222212221112112122112121111122212212211122211111111111111111111111111111111", "positions_angstrom": [[0.45, 0.276, 11.141], [3.332, 8.081, 18.057], [5.498, 1.942, 7.767], [3.608, 8.006, 9.694], [7.078, 5.174, 11.321], [4.599, 9.959, 11.136], [2.51, 6.856, 9.422], [8.96, 3.741, 19.178], [8.62, 5.064, 6.667], [3.021, 6.167, 7.973], [0.375, 3.437, 15.104], [9.413, 3.941, 10.992], [4.929, 8.529, 10.434], [5.95, 4.68, 12.348], [2.547, 7.745, 15.371], [5.89, 7.422, 13.061], [4.111, 1.621, 12.458], [2.45, 4.68, 5.764], [6.457, 4.384, 7.996], [3.416, 8.642, 6.228], [3.221, 0.674, 7.407], [8.373, 5.769, 9.181], [1.993, 8.897, 7.024], [6.089, 3.212, 6.944], [9.079, 10.034, 14.577], [8.752, 9.887, 7.289], [2.376, 6.126, 6.458], [6.188, 8.374, 7.779], [5.011, 3.895, 5.941], [3.814, 1.615, 9.871], [2.786, 8.745, 16.654], [3.596, 0.714, 11.19], [9.232, 0.253, 5.989], [8.602, 5.304, 10.738], [1.305, 7.185, 14.478], [0.744, 7.982, 7.55], [3.233, 3.182, 7.759], [9.786, 8.64, 7.461], [1.057, 7.581, 9.063], [7.53, 5.58, 7.783], [8.826, 3.444, 6.568], [0.48, 1.343, 7.607], [0.002, 1.269, 6.047], [3.533, 9.895, 5.198], [1.965, 6.322, 10.85], [3.462, 3.5, 6.16], [7.404, 2.807, 6.097], [4.726, 8.61, 7.161], [8.807, 0.345, 8.608], [3.287, 2.171, 5.253], [7.439, 7.823, 13.25], [3.953, 1.818, 8.308], [7.641, 0.299, 12.312], [2.821, 0.724, 5.8], [1.641, 3.397, 13.024], [9.991, 2.781, 5.64], [5.415, 7.483, 11.522], [9.069, 2.975, 8.11], [1.787, 4.191, 14.677], [6.768, 6.92, 7.361], [9.789, 1.638, 8.667], [0.836, 6.633, 6.62], [8.867, 0.533, 13.336], [7.237, 9.408, 7.115], [2.061, 0.364, 11.371], [0.023, 1.469, 10.104], [0.061, 9.263, 10.867], [3.229, 7.18, 5.547], [1.272, 0.677, 5.286], [9.39, 6.548, 11.554], [4.56, 4.29, 11.626], [6.115, 8.675, 9.354], [0.254, 2.075, 20.974], [3.0, 8.873, 20.837], [6.131, 9.102, 19.627], [10.026, 5.463, 24.598], [1.969, 5.469, 24.637], [7.537, 3.721, 22.829], [1.006, 3.923, 20.896], [0.821, 0.213, 24.217], [3.559, 2.522, 17.055], [10.064, 3.712, 22.64], [1.97, 8.962, 24.637], [6.437, 8.702, 16.625], [4.771, 5.475, 24.578], [8.15, 9.879, 19.296], [3.402, 8.967, 23.102], [10.225, 7.705, 17.385], [9.024, 6.828, 13.787], [7.888, 6.219, 15.485], [4.772, 1.974, 24.58], [2.546, 5.388, 20.981], [10.063, 7.215, 22.641], [4.812, 7.219, 22.62], [7.974, 1.181, 20.034], [10.34, 10.088, 19.785], [8.654, 5.47, 23.125], [5.806, 3.461, 19.313], [8.654, 1.97, 23.124], [0.822, 7.215, 24.219], [7.539, 7.222, 22.829], [6.062, 0.223, 24.212], [4.771, 8.972, 24.576], [0.232, 3.65, 17.189], [0.823, 3.714, 24.219], [2.283, 0.215, 22.819], [4.811, 3.718, 22.624], [10.2, 5.425, 20.859], [3.471, 3.888, 14.526], [8.344, 7.371, 18.235], [6.064, 3.722, 24.212], [10.042, 5.544, 17.551], [5.715, 5.782, 17.32], [7.211, 5.472, 24.642], [2.927, 2.057, 20.999], [2.286, 3.718, 22.822], [10.026, 8.971, 24.596], [6.374, 7.591, 20.915], [4.72, 6.771, 19.983], [1.973, 1.964, 24.636], [5.861, 3.324, 16.116], [6.064, 7.222, 24.209], [4.857, 1.096, 18.783], [0.838, 7.282, 18.987], [3.491, 2.64, 19.105], [4.14, 4.376, 16.521], [8.172, 8.705, 20.979], [3.403, 1.967, 23.105], [7.214, 1.974, 24.647], [7.535, 0.224, 22.83], [7.476, 2.54, 18.7], [7.211, 8.974, 24.642], [3.402, 5.47, 23.104], [1.253, 0.493, 20.88], [2.283, 7.218, 22.817], [8.653, 8.973, 23.123], [7.158, 5.914, 20.183], [8.625, 2.018, 14.058], [-0.059, 7.248, 15.408], [4.81, 0.22, 22.623], [10.031, 1.964, 24.593], [10.062, 0.211, 22.638], [2.634, 7.063, 19.883], [9.056, 5.678, 19.345], [5.26, 1.323, 16.694], [10.043, 3.272, 12.854], [5.903, 0.532, 14.903], [4.9, 8.359, 13.889], [8.88, 0.889, 16.15], [1.427, 3.467, 18.952], [1.265, 9.225, 16.963], [2.035, 4.618, 16.339], [0.619, 0.078, 18.107], [6.438, 3.43, 13.282], [2.227, 0.555, 19.032], [6.996, 7.034, 16.855], [1.589, 5.689, 14.026], [6.144, 1.408, 13.075], [0.576, 7.812, 13.158], [7.272, 0.852, 17.527], [8.599, 3.089, 16.747], [7.612, 4.06, 15.15], [3.712, 4.663, 18.531], [9.348, 9.621, 17.554], [10.273, 0.873, 12.525], [5.436, 5.281, 19.118], [5.71, 5.849, 13.474], [3.427, 3.404, 12.695], [0.509, 7.501, 11.255], [4.173, 9.754, 19.223], [5.425, 9.293, 15.297], [8.946, 4.874, 13.68], [3.864, 9.889, 16.278], [0.113, 1.556, 17.201]]}, "run_times": ["melt and quench of 2 cells with the learned potential PET-MAD, 64 runs (174 atoms): 2,272 to 5,808 s each on 4 vCPUs (AMD EPYC, Intel Xeon).", "r²SCAN relaxation, 127 runs (174 atoms): 98 to 1,355 s each on 16 vCPUs (AMD EPYC, Intel Xeon).", "HSE06 single point, 4 runs (174 atoms): 565 to 763 s each on 16 vCPUs (AMD EPYC)."]}